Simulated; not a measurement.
{"film": "amorphous Al₂O₃", "guest": "La", "method": "Plane-wave PAW DFT in our DFT code, at Γ, in fixed periodic cells with one added atom of the guest. Many starts were proposed by a learned potential, and r²SCAN found every structure here, with a cutoff of 330 eV, coarse grids and a held total spin. Energies are single points at those structures, with a free spin and the program's search for lower electronic states, in r²SCAN, r²SCAN+rVV10 and PBEsol at 570 eV, and in HSE06 and DD-PBE0 at 510 eV. (The cutoffs are smooth, and the program's warnings quote their upper ends, 10% higher.) Another method may prefer another site, spin or path than r²SCAN's. DD-PBE0 is PBE0 with 1/ε∞ of exact exchange, here 0.36. A full shell with a wide gap was tested for a magnetic state only in r²SCAN. There is no spin–orbit coupling, and no thermal or zero-point term. A cell's highest filled and lowest empty Kohn–Sham levels are given where they lie at the guest, shifted for its images, which can put them outside the gap.", "cells": "The film is modelled by 6 periodic cells, with no surface, which were chosen from 8 for a low energy and a wide gap. First the learned potential PET-MAD-S 1.6 quenched them from the melt at a median rate of about 60 K/ps, with springs to keep hot anions from pairing. r²SCAN, in an earlier build of our DFT code, then aged each by keeping whichever of over 100 local disturbances lowered it, and r²SCAN+rVV10 relaxed it to zero stress. This record uses 4 of them.", "check_against_measurements": "We found no measured energy of solution or charge level to check these against. Ten ions' bonds in silica, two silicate glasses and As₂Se₃ were a mean of 3.7% from those in X-ray absorption, and mostly too long, which missed our mark of 3%. The measured ions have compensating charges nearby, which these lack, and six are in a glass of another composition.", "known_errors": "Cells scatter by a median 0.14 eV, and in 10 trials another seed's first search moved the stablest energy by a mean of 0.15 eV (each about 6% of a typical one), and at worst by 0.65 eV. In cells four times as large, 9 energies at charge +1 moved by a mean of 0.02 eV (about 1%), 16 at +2 by 0.10 eV (2%), and 10 at higher charges by 0.25 eV (5%), and at worst by 0.53 eV. About a tenth of charged sites have a potential that is centred away from the guest, and can be further off. VASP's r²SCAN, at the same structures, differed from 21 energies of solution by a mean of 0.04 eV (1.5%). A search twice as hard found a site over 0.1 eV lower for 16 of 81 charges, and ended that much higher for 3. Real films have rarer and deeper sites, and other defects, than a few small cells do, and their density may differ.", "film_alone": {"atoms_in_a_cell": {"Al": 44, "O": 66}, "density_g_per_cm3": 3.18, "r²SCAN_permittivity_at_Γ_as_a_median_of_three_cells": {"static": 7.99, "optical": 2.79}, "gap_at_Γ_eV": {"r²SCAN": 4.46, "r²SCAN+rVV10": 4.38, "PBEsol": 3.7, "HSE06": 5.53, "DD-PBE0": 7.41}}, "definitions": "An energy of solution is that of moving one atom from its own crystal (fcc La, relaxed in each semilocal method on a dense mesh), or from the vacuum, to the lowest site found in a cell. Any electrons go to or from the middle of that method's gap. A real contact sets another Fermi level, and each eV higher adds the charge × 1 eV, so a negative energy needn't mean that the metal dissolves. A charge is the whole cell's, and needn't be the guest's oxidation state. Its images are corrected by Kumagai and Oba's scheme. Charges from 0 to +3 were tried. A learned potential relaxed over 100 starts in a cell, in its voids and its bonds, and at each charge r²SCAN relaxed the lowest few and some others. In cell 1 r²SCAN also started from low sites found there for Pb, Tl and Sb. In cell 2 r²SCAN also started from low sites found there for Nb, Sc and W. In cell 3 r²SCAN also started from low sites found there for Mo, Rh and Au. In cell 4 r²SCAN also started from low sites found there for Y, Pb and Bi. The guest replaces no atom, so a slow reaction with the film could end lower. A charge has values only if r²SCAN leaves no loose electron, hole or spin in the film in at least half of the cells, though the film's own bonds may take up or give a pair of electrons. A level under 0 or over the gap lies in a band. Two of the film's atoms count as bonded up to 0.33 Å over their covalent radii's sum, unless both are Si, Ge, B or P and they share two or more N, O or C neighbours. A bond is listed as broken or made only if their distance also changes by over 0.5 Å, and a metal's contacts with metals, Si or Ge aren't listed.", "stablest_charge_at_mid-gap": {"r²SCAN": "+3", "r²SCAN+rVV10": "+3", "PBEsol": "+3", "HSE06": "+3", "DD-PBE0": "+3"}, "its_mean_energy_of_solution_eV": {"from_its_crystal": {"r²SCAN": -3.96, "r²SCAN+rVV10": -4.33, "PBEsol": -4.17}, "from_the_free_atom": {"r²SCAN": -7.89, "r²SCAN+rVV10": -8.54, "PBEsol": -8.92, "HSE06": -8.67, "DD-PBE0": -9.37}}, "references'_moments_μB": {"the_free_atom": {"r²SCAN": 3.0, "r²SCAN+rVV10": 3.0, "PBEsol": 1.0, "HSE06": 1.0, "DD-PBE0": 1.0}}, "methods_agree_on": {"the_sign_from_its_crystal": true, "the_sign_from_the_free_atom": true}, "by_charge": {"+3": {"mean_from_its_crystal_eV": {"r²SCAN": -3.96, "r²SCAN+rVV10": -4.33, "PBEsol": -4.17}, "mean_from_the_free_atom_eV": {"r²SCAN": -7.89, "r²SCAN+rVV10": -8.54, "PBEsol": -8.92, "HSE06": -8.67, "DD-PBE0": -9.37}, "r²SCAN_lowest_sites": {"cell 1": {"from_its_crystal_eV": -4.05, "charge_correction_in_that_eV": 1.72, "film's_bonds_changed": {"broken": {"Al–O": 7}, "made": {"Al–O": 6}}, "neighbours_Å": "O 2.30, O 2.37, O 2.51, O 2.56, O 2.59, O 2.65, O 2.88, O 3.16, O 3.27", "guest's_Bader_charge_e": 2.2, "cell's_moment_μB": 0, "highest_filled_level": {"over_the_film's_valence_edge_eV": -0.92, "share_on_the_guest": 0.01}, "atoms_within_3.6_Å_of_the_guest_xyz": "O -1.23 -0.59 -1.86; O 0.45 1.46 -1.81; O 1.70 -1.61 0.90; O -2.02 -0.12 1.57; O -1.97 1.53 -0.67; O 1.50 2.10 0.61; O 1.82 -0.79 -2.08; Al -1.31 1.25 -2.34; O -1.02 -2.74 1.21; O 3.23 0.32 -0.41; Al 1.14 2.94 -0.96; Al 2.86 -1.50 -0.67; Al -2.69 -1.80 0.80; Al -3.16 0.99 0.49; Al 0.78 -3.10 1.24; Al 2.21 0.96 -2.66"}, "cell 2": {"charge_correction_in_that_eV": 1.95, "film's_bonds_changed": {"broken": {"Al–O": 9}, "made": {"Al–O": 9}}, "neighbours_Å": "O 2.15, O 2.34, O 2.34, O 2.37, O 2.66, O 2.79, O 3.10", "guest's_Bader_charge_e": 2.17, "cell's_moment_μB": 0, "atoms_within_3.6_Å_of_the_guest_xyz": "O 0.28 -1.07 1.85; O 1.37 -1.51 -1.14; O 0.47 2.24 -0.47; O -1.98 0.51 -1.19; O 0.51 0.50 -2.56; O -2.29 -0.61 1.47; O -0.66 -3.03 0.14; Al -1.28 0.39 -2.92; Al -3.22 -0.43 -0.24; Al 1.77 -0.73 -2.66; O 1.83 2.03 1.81; Al 2.16 2.48 0.04; Al -1.20 -1.07 2.92; Al 0.85 -3.13 -0.81; Al 0.61 2.39 -2.28; Al 1.02 1.08 3.13; Al -2.09 2.54 -1.19; O 3.33 1.08 -0.20; O -0.70 0.63 3.45"}, "cell 3": {"charge_correction_in_that_eV": 1.77, "film's_bonds_changed": {"broken": {"Al–O": 12}, "made": {"Al–O": 16}}, "neighbours_Å": "O 2.22, O 2.34, O 2.35, O 2.44, O 2.53, O 2.58, O 2.96, O 2.98", "guest's_Bader_charge_e": 2.16, "cell's_moment_μB": 0, "atoms_within_3.6_Å_of_the_guest_xyz": "O 0.03 1.93 -1.09; O -1.13 -1.48 -1.41; O 1.86 -0.69 1.27; O 1.46 -1.20 -1.55; O -0.88 1.12 2.09; O -2.55 -0.07 0.38; O -0.42 -1.73 2.37; O 1.64 2.33 0.85; Al -2.62 -1.55 -0.51; Al 0.05 -1.48 -2.80; Al 0.29 2.52 1.90; Al -2.62 1.29 1.43; Al -0.71 -0.24 3.26; O -0.32 0.25 -3.34; O 0.74 -3.27 0.51; Al 1.34 -2.95 -1.07; Al 1.55 -2.30 2.01; Al 3.40 -0.06 0.75; Al -0.30 2.03 -2.85; Al 1.27 3.20 -0.78"}, "cell 4": {"from_its_crystal_eV": -4.76, "charge_correction_in_that_eV": 1.84, "film's_bonds_changed": {"broken": {"Al–O": 16}, "made": {"Al–O": 20}}, "neighbours_Å": "O 2.37, O 2.39, O 2.40, O 2.47, O 2.52, O 2.57, O 3.04, O 3.25", "guest's_Bader_charge_e": 2.24, "cell's_moment_μB": 0, "atoms_within_3.6_Å_of_the_guest_xyz": "O 2.17 -0.23 -0.90; O -2.11 -1.08 -0.33; O -0.34 0.47 2.33; O -1.31 0.88 -1.90; O 0.23 -2.30 1.01; O 0.58 2.43 0.61; O 2.09 -0.53 2.14; Al -0.35 2.22 2.10; Al -2.78 0.15 -1.40; Al 1.92 -1.48 -2.14; O 0.75 -2.72 -1.60; Al 1.93 -2.27 1.87; Al 0.68 -0.41 3.49"}}}}, "charges_with_no_value": {"0": "In r²SCAN an electron lies in the film, away from the guest, in most or all of the cells.", "+1": "In r²SCAN an electron lies in the film, away from the guest, in most or all of the cells.", "+2": "In r²SCAN an electron lies in the film, away from the guest, in most or all of the cells."}, "doubts": ["Some of these results are doubtful; see the notes after them."], "notes_on_the_results": {"doubts": ["At charge +3, the cells' sites rank quite differently in DD-PBE0 than in r²SCAN, so the mean there is probably too high, and its levels unsure."]}, "run_times": ["the guest's starting places, by geometry alone, 4 runs: 5 to 6 s each on 4 vCPUs (AMD EPYC).", "relaxations with a learned potential, and not DFT, 32 runs (111 atoms): 7 to 31 s each on one shared H100.", "relaxations at each charge, in r²SCAN at the searches' cutoff, in our DFT code, 4 runs (111 atoms): 37 to 97 s each on one H200.", "relaxations at each charge, in r²SCAN at the searches' cutoff, in our DFT code, 11 runs (111 atoms): 40 to 375 s each on 4 vCPUs (AMD EPYC, AMD EPYC 9755).", "relaxations of the film with the guest taken out, in r²SCAN at the searches' cutoff, in our DFT code, 10 runs (110 atoms): 87 to 259 s each on 4 vCPUs (AMD EPYC 9755).", "single points in r²SCAN, with the search for lower states, in our DFT code, 10 runs (110 atoms): 30 to 112 s each on 8 vCPUs (AMD EPYC 9755).", "single points in r²SCAN, then r²SCAN+rVV10, then PBEsol, with the search for lower states, in our DFT code, 12 runs (110 to 111 atoms): 32 to 182 s each on 8 vCPUs (AMD EPYC, AMD EPYC 9755).", "single points in HSE06, then DD-PBE0, with the search for lower states, in our DFT code, 6 runs (110 to 111 atoms): 12 to 36 s each on one H200.", "single points in HSE06, then DD-PBE0, with the search for lower states, in our DFT code, 6 runs (111 atoms): 13 to 48 s each on one H100.", "the free atom in r²SCAN, in our DFT code (1 atoms): 119 s on 8 vCPUs (AMD EPYC).", "the free atom in r²SCAN+rVV10, in our DFT code (1 atoms): 150 s on 8 vCPUs (AMD EPYC).", "the free atom in PBEsol, in our DFT code (1 atoms): 238 s on 8 vCPUs (AMD EPYC).", "the free atom in HSE06, in our DFT code (1 atoms): 66 s on 8 vCPUs (AMD EPYC).", "the free atom in DD-PBE0, in our DFT code (1 atoms): 129 s on 8 vCPUs (AMD EPYC).", "the guest's own crystal, relaxed in r²SCAN, in our DFT code (1 atoms): 37 s on 8 vCPUs (AMD EPYC).", "the guest's own crystal, relaxed in r²SCAN+rVV10, in our DFT code (1 atoms): 22 s on 8 vCPUs (AMD EPYC).", "the guest's own crystal, relaxed in PBEsol, in our DFT code (1 atoms): 11 s on 8 vCPUs (AMD EPYC)."]}